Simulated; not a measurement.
{"formula": "BaLa2Te4", "space_group": "Cmcm", "property": "large polarons", "method": {"name": "r²SCAN+rVV10, by Fröhlich's model and Feynman's solution of it, from the band masses, the Born charges and the vibrations at Γ, with the response to a field in r²SCAN", "program": "dft", "known_error": "In our tests on six simple semiconductors and halides, the electrons' coupling lay within 20% of the value that follows from measurements in five (listed by Devreese, arXiv:cond-mat/0004497) and was half of it in CuCl (whose measured phonon we took from memory), and holes, edges of d or f bands and compounds of Pb, Bi or Po weren't tested."}, "notes": ["The values leave out spin–orbit coupling.", "The remaining notes are on the crystal's structure and ground state.", "Without spin–orbit coupling, a narrow gap in r²SCAN+rVV10 of a compound of Sb, Te, Hg or Tl can be too wide as well as too narrow.", "With spin–orbit coupling a gap in r²SCAN+rVV10 is usually too narrow, so it needn't be nearer the real one than the gap without."], "values": {"electron_frohlich_coupling": null, "electron_polaron_binding_meV": null, "electron_polaron_mass_m_e": null, "hole_frohlich_coupling": null, "hole_polaron_binding_meV": null, "hole_polaron_mass_m_e": null, "mean_longitudinal_polar_phonon_meV": null}, "structure": {"cell": {"a": 4.644, "b": 15.161, "c": 15.645}, "sites": [["Ba", "4c", 0, 0.1117, 0.25], ["La", "8f", 0, 0.3654, 0.0671], ["Te", "4a", 0, 0, 0], ["Te", "4c", 0, 0.4468, 0.25], ["Te", "8f", 0, 0.2707, 0.6182]], "relaxed_in": "r²SCAN+rVV10", "starting_structure": "a calculated one from the Alexandria database"}, "ground_state": {"method": "r²SCAN+rVV10", "program": "dft", "energy_above_hull_meV_per_atom": 46, "magnetic_order": "none"}, "notes_on_the_results": {"notes": ["A vibration at Γ is too near zero to tell whether the crystal would distort. It lies at 11i cm⁻¹, and its kinetic energy is 62% Te, 19% La and 19% Ba. The model can't be solved with that vibration. ε∞, which doesn't depend on the vibrations, is 7.14.", "The remaining notes are on the crystal's structure and ground state.", "The crystal lies 46 meV per atom above another structure of this formula, one built by analogy in space group I-42d."]}, "run_times": {"this_property": ["r²SCAN+rVV10 finite-difference Γ-point phonons with their ground state, 2 runs (14 atoms): 2.5 min (48 k-points) and 4.0 min (192 k-points) on 16 vCPUs.", "r²SCAN DFPT permittivity and Born charges with their ground state (14 atoms, 48 k-points, further k-points of its own for the field's response): 1.9 min on 16 vCPUs (Intel Xeon).", "r²SCAN+rVV10 single point with band energies, 2 runs (14 atoms, 24 k-points, bands at 56 k-points): 23 to 25 s each on 16 vCPUs (Intel Xeon).", "Together these used 2.5 vCPU-hours."]}}